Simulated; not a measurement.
{"formula": "LaCuSnSe3", "space_group": "P2_1/m", "property": "band gap", "method": {"name": "HSE06, without phonons or spin–orbit coupling, but for the values that name the coupling", "program": "our DFT code", "known_error": "In our tests on 80 compounds of Cu or Ag, HSE06 missed the measured gap by 0.35 eV on average, and was usually too narrow."}, "notes": ["HSE06's band edges were sought on its k-mesh, at points where the ground state's bands lie at or near their edges, and where its own levels pointed to a narrower gap. So a place that symmetry doesn't fix is usually taken from those bands, and is only rough.", "The change that spin–orbit coupling makes to the gap is from HSE06 made self-consistent with it.", "Coordinates of k are in the reciprocal axes of the conventional cell."], "values": {"band_gap_eV": 1.49, "gap_type": "indirect", "valence_top_at": "near k = (0.4, 0, 0.22)", "conduction_bottom_at": "Γ", "least_direct_gap_eV": 1.77, "least_direct_gap_at": "Γ", "band_gap_with_spin_orbit_eV": 1.47, "least_direct_gap_with_spin_orbit_eV": 1.75}, "structure": {"cell": {"a": 8.808, "b": 4.034, "c": 8.862, "beta": 98.77}, "sites": [["La", "2e", 0.1564, 0.25, 0.2265], ["Cu", "2e", 0.0739, 0.25, 0.575], ["Sn", "2e", 0.6496, 0.25, 0.1636], ["Se", "2e", 0.1046, 0.25, 0.8619], ["Se", "2e", 0.6023, 0.25, 0.8438], ["Se", "2e", 0.7924, 0.25, 0.51]], "relaxed_in": "r²SCAN+rVV10", "starting_structure": "a calculated one from the Alexandria database"}, "ground_state": {"method": "r²SCAN+rVV10", "program": "our DFT code", "energy_above_hull_meV_per_atom": 76, "band_gap_eV": 1.19, "band_gap_with_spin_orbit_eV": 1.17, "magnetic_order": "none"}, "repeats": [{"of": "relaxation and ground state", "report": ["VASP relaxed LaCuSnSe₃ again in r²SCAN+rVV10, from our DFT code's structure but with its own starting spins, with VASP's own PAW files and energies of the elements. Our DFT code's values are in brackets.", "It has space group P2_1/m, with a = 8.801 Å (8.808 Å), b = 4.041 Å (4.034 Å), c = 8.874 Å (8.862 Å), β = 99.10° (98.77°), and no atom shifted by more than 0.022 Å within the cell.", "Formation energy: −1.134 eV per atom (−1.133).", "Volume: 25.97 Å³ per atom (25.93).", "Gap in HSE06: 1.50 eV (1.49).", "Gap in r²SCAN+rVV10: 1.19 eV (1.19).", "For the gap, VASP ran HSE06 on a coarse k-mesh. Its gap is corrected by the change in our DFT code's from that mesh to the ground state's, which is −0.02 eV."], "run_times": {"this_calculation": ["The learned potential PET-OMat, finite-difference Hessian to precondition DFT's relaxation (12 atoms): 8 s on 4 vCPUs (Intel Xeon).", "Our DFT code, HSE06 single point with band energies (12 atoms, 4 k-points, bands at 2 k-points): 12 s on 16 vCPUs (AMD EPYC)."]}}], "run_times": {"this_property": ["Our DFT code, HSE06 single point with band energies, 2 runs (12 atoms): 22 s (12 k-points, bands at 1 k-point) and 55 s (48 k-points, bands at 4 k-points) on 16 vCPUs (AMD EPYC).", "Our DFT code, HSE06+SOC single point with band energies (12 atoms, 12 k-points, bands at 1 k-point): 1.7 min on 32 vCPUs (AMD EPYC).", "Together these used 74 vCPU-minutes."]}}